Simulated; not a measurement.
{"formula": "ZnTa2O6", "space_group": "Pbcn", "property": "point defect", "of": {"defect": "interstitial Zn"}, "method": {"name": "r²SCAN supercell at one k-point, searched from several starting structures in PBEsol, relaxed in VASP, given its energies by single points in our DFT code, corrected for its size, and set against HSE06's band edges", "program": "VASP 6.6.1 for the supercells' structures, with our DFT code for their energies, our DFT code for the band edges and the permittivity, and pydefect 0.10.1 for the correction", "known_error": "This sort of defect wasn't checked systematically, but donors' levels deeper than 0.1 eV were 0.4 eV from measured ones on average, and anion vacancies' 0.6 eV; formation energies were 0.5 eV off for Schottky and Frenkel pairs, nearly all in halides, and a like calculation of neutral oxygen vacancies was 0.8 eV off. All those tests but the oxygen vacancies' had VASP's energies for the supercells, and not our DFT code's. The cells weren't relaxed again in our DFT code, which would usually change the energies only slightly."}, "notes": ["Charges from +2 to 0 were calculated, in a supercell of 144 atoms whose images lie 10.1 Å apart. There, at one mean-value k-point, away from Γ, VASP relaxed six defect structures with PBEsol, and then, with r²SCAN, the best at each charge that the defect held. A relaxation stops, often at its first step in the second functional, once it is predicted to gain under 4 meV more in the first or 8 meV in the second, and that gain is counted. One that runs out of steps may have up to 50 meV left. The size correction (after Kumagai and Oba) uses a static permittivity of 27 to 52 by axis.", "Only its likeliest places were calculated, so a lower one may have been missed. Only the nearest neighbours are listed, so longer bonds may be left out. In such a compound of Ta, HSE06's gap may be too wide as well as too narrow, and the levels' depths err with it. The edges' error also passes into the formation energies of charged states, and of those with a shallow or localised carrier.", "The remaining notes are on the crystal's structure and ground state.", "In a wide-gap oxide of Ti, V, Nb, Ta, Mo or W, the gap in r²SCAN is typically 0 to 15% below the measured edge of absorption, by our tests."], "caution": "Some of these results are doubtful; see the notes after them.", "structure": {"cell": {"a": 4.707, "b": 17.119, "c": 5.059}, "sites": [["Zn", "4c", 0, 0.1022, 0.25], ["Ta", "4c", 0, 0.444, 0.25], ["Ta", "4c", 0, 0.7802, 0.25], ["O", "8d", 0.2187, 0.4646, 0.5719], ["O", "8d", 0.2299, 0.1286, 0.5987], ["O", "8d", 0.239, 0.2106, 0.0738]], "relaxed_in": "r²SCAN", "starting_structure": "a measured one from the Crystallography Open Database"}, "values": {"host_band_gap_eV": 4.65, "stable_charges": [2, 1], "further_charges_may_be_stable": true, "transition_levels": [{"charges": "+2/+1", "above_valence_band_eV": null, "below_conduction_band_eV": null}], "formation_energy_with_fermi_level_at_valence_band_top_eV": {"+2": -5.73, "+1": null}, "formation_energy_with_fermi_level_in_mid_gap_eV": -1.08, "growth_for_these_energies": {"favours_the_defect": "most", "chemical_potentials_from_elements_at_0_K_eV": {"Zn": 0.0}, "in_equilibrium_with": ["elemental Zn"]}, "opposite_growth": {"chemical_potentials_from_elements_at_0_K_eV": {"Zn": -2.41}, "in_equilibrium_with": ["O₂ gas at 1000 K and 1 bar", "solid Ta₂O₅ (structure by analogy)"], "adds_to_formation_energy_eV": 2.41}, "unpaired_electrons": {"+2": 0, "+1": 1}}, "ground_state": {"method": "r²SCAN", "program": "our DFT code", "energy_above_hull_meV_per_atom": 0, "magnetic_order": "none"}, "notes_on_the_results": {"notes": ["Aligned by the mean electrostatic potential, HSE06's valence-band top lies 0.80 eV below r²SCAN's, and its conduction-band bottom 0.35 eV above r²SCAN's, whose gap is 3.50 eV with the supercell's settings. These values leave out spin–orbit coupling, which narrows the ground state's gap by 0.09 eV. Unless it is said below, a deep level stays put while those edges move, so its depth changes by that edge's shift.", "The formation energies and levels are from single points in our DFT code with r²SCAN, at the same k-point, on the structures that VASP relaxed: the perfect cell's and the defect's at charges of +2, +1 and 0, and also as the trapped electron distorts it. The elements' energies are our DFT code's too, as the chemical potentials are. The structures, the spins, the orbitals that decide which states count, the band masses and the relaxation that follows a capture are VASP's. So are r²SCAN's own gap and band edges above.", "It isn't known whether the defect can turn negative.", "At a charge of +2, it has 6 O at 2.04 to 2.11 Å. At a charge of +1 the defect has the localised electron. 33% of its orbital is on one Ta, with 41% in all on four more Ta, up to 4.7 Å away. The first Ta's 6 bonds to O, of 1.92 to 2.05 Å, lengthen by between 0.00 and 0.05 Å.", "The following capture's numbers are only for information, and aren't settled, since the energy of one of its two charges isn't. At a charge of +1 the defect can capture a hole from the valence-band top, which frees 4.29 eV. The atoms then move, by 1.4 amu^½ Å in mass-weighted distance, and give 0.48 eV to phonons, so the emission peaks at 3.81 eV. Of that relaxation, 0.26 eV is the correction for the cell's size, mostly for the ions' polarisation beyond it. The motion and its forces are only those within the cell. By the forces that set off that motion, the phonons' mean energy is 84 meV, and so the Huang–Rhys factor is 5.7. That makes the band 0.48 eV wide at half its height in the cold, and 0.49 eV at 300 K. The two states' parabolas cross 7.5 eV up, which is the classical barrier to capture without light. Any error in HSE06's gap passes into these energies.", "These further numbers aren't settled. A state at a charge of 0 isn't counted, since this method can't put a further, loosely held electron on the same footing as the trapped first one. If it is counted, then by r²SCAN's own states, at +2, +1 and 0, without the trapped one, (+1/0) lies 0.17 eV inside the conduction band. A carrier in a wide orbital is counted from its band edge there, and moves with it from r²SCAN to HSE06. The energy of so spread an electron depends on the cell. At its one k-point, the perfect crystal's lowest empty level lies 0.11 eV above the conduction-band bottom.", "At a charge of +1 the electron is loosely trapped. In our tests such ones came out up to 1.1 eV deeper than in HSE06, so that charge's energy and levels aren't settled. Whether a charge more negative than +1 is stable isn't known, since that turns on an energy that this method can't give.", "These numbers aren't settled, and are only for information. With the Fermi level at the valence-band top, the formation energy came out at −1.44 eV at a charge of +1 and 3.19 eV or less at 0. A bound isn't a run's energy, but that of the next charge with a weakly bound carrier added. A localised carrier's energy is from an orbital of the distorted cell without it, and moves with its band edge from r²SCAN to HSE06. Counted from the valence-band top, the runs put the level (+2/+1) at 4.29 eV.", "O₂ is taken as no richer than at 1000 K and 1 bar, and all else is at 0 K. With the Fermi level less than 2.87 eV above the valence-band top its energy is below zero, so it would form until it had pushed the Fermi level back."]}, "run_times": {"this_property": ["Our DFT code, r²SCAN single point, 6 runs: from 17 s (36 atoms, 24 k-points) to 94 s (145 atoms, 1 k-point) on 4 vCPUs, summing to 6.0 min.", "Our DFT code, HSE06 single point with band energies (36 atoms, 18 k-points, bands at 5 k-points): 3.6 min on 16 vCPUs (AMD EPYC).", "Our DFT code, r²SCAN single point with band energies (36 atoms, 50 k-points, bands at 4 k-points): 11 s on 16 vCPUs (AMD EPYC).", "Our DFT code, r²SCAN single point with band energies (36 atoms, 50 k-points, bands at 14 k-points): 35 s on 4 vCPUs (Intel Xeon).", "Our DFT code, r²SCAN DFPT Γ-point phonons, permittivity and Born charges with their ground state (36 atoms, 24 k-points, further k-points of its own for the field's response): 2.3 min on 16 vCPUs (AMD EPYC).", "pydefect, finite-size charge corrections, 14 runs: 3 to 12 s each on 4 vCPUs (AMD EPYC), summing to 66 s.", "Its runs, timed or not, include those on the perfect crystal, and any on an element, but not those behind its hull of competing phases."]}}